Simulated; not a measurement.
{"material": "amorphous SiO₂/largely crystalline HfO₂ with an oxide layer of 50% Gd and 50% Ta", "family": "dipole layers between amorphous silica and largely crystalline hafnia", "design": {"dopant": "Gd", "codopant": "Ta", "share": 50}, "added_cations_1e14_per_cm2": {"Gd": 3.63, "Ta": 3.63}, "method": "Learned potentials made this structure. NEP89 quenched the two films, and PET-MAD relaxed them, and then, with every mass set to 25 u, melted the middle of the stack at 5000 K, held it at 3200 K for 4.5 ps, cooled it to 1400 K in 9 ps and then to 100 K, and relaxed it. r²SCAN in VASP at 420 eV (PAW, Γ point, dipole correction) then relaxed it for up to 12 steps, towards 0.12 eV/Å. Atoms tagged 0 stayed where the potentials put them, and those tagged 2 moved as one body. A threshold shift is the vacuum step of a blank, which is the same stack with a layer of HfO₂, less this stack's. The learned potential is poor for open 4f shells, so it melted Y in place of Gd, and only the DFT relaxation tells the two apart. There Gd is trivalent, with its 4f electrons held in the core, so their levels are left out of the gap. Our DFT code has no PAW file of Eu, Gd or Yb with 4f in the core, so VASP calculated these cells. The undoped ones are our DFT code's.", "check_against_measurements": "This method missed its check: for six elements, differences between mean shifts were 0.32 V off, where 0.25 was allowed and predicting no change gives 0.44. That supports a large change's direction, and not its size. The other quantities are unchecked. Measured with Gd alone, in other stacks: about −0.35 V from a cap of unknown dose, though +0.11 V without the gate's silicon overlayer (Caraveo-Frescas et al., Applied Physics Letters, 2012).", "limits": "There is no silicon channel, gate metal or fixed charge, and the layer was put at the interface by hand. The potentials have no explicit long-range electrostatics. PET-MAD's energies favour large dipoles more than r²SCAN's do, so it probably exaggerates differences between layers. The slab's free faces can set its gap. The melt's height is fixed by an assumed volume for each oxide, which the added thickness mostly repeats.", "note": "This is one small glass. Its step scatters from glass to glass by 0.6 to 1.2 V, depending on the layer, so only the mean of many is a prediction. A state's shares are of its weight inside VASP's PAW spheres, and another division would give other shares.", "zero_of_the_shifts": "The blank only adds HfO₂ to HfO₂, which should shift nothing, yet its vacuum step lies 0.26 ± 0.05 V from that of the stack with no layer, for an unknown cause. So the zero of these shifts is unsure by about that much, and those from the blank were mostly more negative than the measured ones. This layer's mean shift is negative from the blank and positive from the stack with no layer, so the calculation doesn't show which way it moves a threshold.", "threshold_shift_of_all_cells_V": {"mean": -0.164, "standard_error": 0.07, "cells": 128, "mean_from_the_stack_with_no_layer": 0.1}, "r2SCAN": {"vacuum_step_hafnia_less_silica_eV": -1.936, "slab_gap_eV": 3.072, "highest_filled_state_shares": {"Si": 0.0, "O": 0.93, "Hf": 0.0, "Ta": 0.0, "Gd": 0.06}, "lowest_empty_state_shares": {"Si": 0.0, "O": 0.13, "Hf": 0.1, "Ta": 0.74, "Gd": 0.02}, "threshold_shift_V": -0.206, "largest_force_left_eV_per_angstrom": 0.532, "dopants": {"Gd": {"effective_coordination_number": 4.56, "oxygen_bond_angstrom": 2.228, "share_of_its_oxygens_on_Si": 0.68, "share_of_its_oxygens_on_Hf": 0.32}, "Ta": {"effective_coordination_number": 4.74, "oxygen_bond_angstrom": 1.928, "share_of_its_oxygens_on_Si": 0.44, "share_of_its_oxygens_on_Hf": 0.33}}, "Si_O_Si_bridges": 37, "oxygens_on_one_Si": 22, "O_O_bonds": 0}, "structure_from_the_learned_potentials": {"cell_angstrom": [10.5, 10.5, 30.0], "elements": "Si Si O O O Si O Si Si O O Si O O Si O O O O O O Si O O Si Si Si Si O O O Si O O O O Si O Si O O O O O Si O O O Si O O Si O Si O O Si O O O Si O Si O O O O O Si O Si O Hf O Hf O O O O O O O O O Hf Hf Hf Hf O O O O O O O Hf Hf Hf O O O O O Hf Hf O O O O Hf O Hf O O O Hf O Hf Hf O Hf O O Hf O O O O Hf Hf Hf O Hf O O O O O Hf O Hf O O O Ta O O O O O O O Ta Gd O Gd Ta O O Gd O O Ta O O O O Gd", "tags": "110100111011100001001011010000100110001000000011011111000101111100111011111111111121212121222112112221222221222212122122121212212121112121111222111111111111111111111111", "positions_angstrom": [[8.096, 2.984, 16.909], [5.77, 7.574, 9.788], [6.332, 1.3, 5.434], [2.558, 5.07, 10.417], [5.314, 8.679, 8.642], [4.929, 1.329, 6.288], [3.282, 2.447, 11.03], [8.043, 4.354, 10.822], [10.424, 3.619, 12.394], [9.841, 3.925, 7.161], [7.485, 5.788, 11.238], [5.205, 10.044, 16.271], [9.534, 7.187, 13.512], [1.359, 10.039, 5.681], [8.41, 9.022, 7.628], [3.289, 8.158, 5.861], [5.456, 6.79, 6.657], [9.643, 4.462, 11.288], [3.045, 9.826, 7.874], [9.927, 9.384, 7.199], [4.508, 6.635, 10.236], [8.284, 3.799, 7.623], [1.628, 0.68, 10.276], [7.867, 1.382, 13.811], [10.483, 0.13, 6.326], [2.42, 7.479, 13.654], [7.74, 1.018, 6.208], [6.879, 6.454, 7.352], [4.402, 2.863, 6.368], [0.426, 1.409, 7.196], [9.648, 0.686, 9.818], [3.821, 6.833, 6.64], [3.861, 0.31, 5.598], [3.964, 4.263, 12.72], [6.726, 3.412, 16.196], [8.003, 7.577, 7.023], [0.567, 2.962, 7.587], [3.082, 6.84, 8.118], [0.352, 1.667, 10.235], [7.867, 2.301, 7.195], [8.279, 9.181, 9.22], [9.19, 0.723, 5.455], [6.716, 6.516, 8.971], [3.444, 5.372, 6.014], [4.472, 10.071, 8.647], [1.948, 3.514, 7.013], [7.337, 9.464, 13.708], [4.134, 0.039, 10.184], [2.856, 9.693, 6.244], [6.662, 0.177, 16.299], [7.235, 3.3, 11.731], [3.511, 5.801, 9.308], [6.279, 8.333, 11.069], [7.001, 0.332, 12.836], [8.104, 3.951, 9.215], [0.556, 2.949, 9.206], [3.469, 4.04, 6.963], [4.167, 0.378, 15.322], [7.447, 10.14, 6.99], [9.509, 9.001, 11.629], [2.917, 3.939, 11.504], [2.776, 0.251, 12.616], [10.322, 8.519, 13.003], [10.242, 9.569, 14.278], [3.98, 4.497, 8.468], [5.157, 0.792, 7.822], [1.328, 8.017, 12.564], [7.596, 0.22, 11.335], [3.028, 0.813, 11.082], [7.414, 4.981, 6.927], [8.77, 10.027, 10.506], [9.073, 4.355, 16.983], [7.543, 6.599, 20.487], [2.433, 7.836, 17.346], [7.761, 1.661, 20.349], [2.146, 8.186, 20.769], [7.297, 10.453, 19.367], [2.183, 4.378, 16.214], [9.627, 0.419, 20.08], [0.694, 5.707, 18.593], [8.0, 2.83, 18.598], [5.98, 5.406, 20.219], [2.405, 9.649, 24.557], [9.427, 8.078, 20.786], [2.402, 2.965, 23.032], [0.762, 1.66, 20.364], [5.902, 8.214, 23.037], [2.734, 9.14, 19.084], [4.153, 6.81, 22.551], [1.571, 3.98, 12.484], [9.404, 9.645, 24.562], [7.652, 9.332, 22.745], [2.402, 1.588, 24.504], [7.563, 7.837, 18.856], [9.393, 2.88, 20.836], [4.155, 0.299, 24.129], [0.7, 6.714, 20.483], [9.714, 4.098, 18.969], [2.403, 6.839, 24.507], [0.653, 9.332, 22.742], [0.656, 6.811, 22.55], [2.14, 5.961, 14.147], [0.653, 4.082, 22.739], [5.903, 2.965, 23.032], [7.654, 0.298, 24.13], [2.401, 4.397, 24.558], [7.651, 6.812, 22.551], [4.394, 5.953, 16.058], [4.152, 1.561, 22.548], [7.653, 5.548, 24.13], [0.655, 1.56, 22.546], [9.403, 2.964, 23.031], [2.161, 0.489, 19.581], [5.904, 4.393, 24.561], [4.376, 2.332, 18.5], [4.153, 5.549, 24.132], [7.654, 1.56, 22.547], [8.415, 0.075, 15.317], [0.654, 5.548, 24.129], [9.404, 6.835, 24.504], [9.145, 9.263, 19.062], [4.153, 4.083, 22.744], [4.25, 7.691, 19.246], [9.403, 8.214, 23.036], [2.45, 2.682, 20.972], [4.156, 9.335, 22.74], [9.403, 1.584, 24.5], [0.64, 2.86, 18.819], [2.404, 8.215, 23.034], [0.681, 8.77, 16.408], [0.654, 0.299, 24.128], [3.438, 5.33, 18.47], [4.097, 6.122, 20.418], [2.06, 2.189, 14.402], [5.902, 9.643, 24.566], [4.451, 10.167, 20.206], [9.404, 4.395, 24.559], [2.238, 5.551, 20.83], [5.819, 9.059, 19.282], [9.257, 9.354, 16.889], [4.054, 1.637, 20.267], [5.904, 1.583, 24.499], [7.654, 4.083, 22.742], [5.9, 6.834, 24.507], [5.204, 6.955, 14.801], [8.894, 1.737, 16.31], [9.322, 5.553, 20.32], [4.051, 7.405, 13.353], [5.446, 8.557, 15.632], [5.949, 2.38, 20.85], [6.872, 6.244, 14.337], [0.602, 8.804, 18.596], [2.475, 0.334, 14.562], [7.58, 7.446, 12.422], [1.463, 0.123, 16.137], [6.125, 2.966, 13.486], [2.684, 4.008, 14.355], [4.557, 9.757, 17.712], [6.098, 8.026, 20.996], [9.389, 5.613, 15.053], [9.962, 3.959, 13.893], [0.422, 6.739, 16.14], [2.068, 5.949, 17.313], [5.557, 1.021, 12.854], [4.338, 3.446, 14.988], [2.291, 8.695, 14.766], [0.038, 2.117, 11.778], [4.709, 3.845, 17.137]]}, "structure_after_r2SCAN": {"cell_angstrom": [10.5, 10.5, 30.0], "elements": "Si Si O O O Si O Si Si O O Si O O Si O O O O O O Si O O Si Si Si Si O O O Si O O O O Si O Si O O O O O Si O O O Si O O Si O Si O O Si O O O Si O Si O O O O O Si O Si O Hf O Hf O O O O O O O O O Hf Hf Hf Hf O O O O O O O Hf Hf Hf O O O O O Hf Hf O O O O Hf O Hf O O O Hf O Hf Hf O Hf O O Hf O O O O Hf Hf Hf O Hf O O O O O Hf O Hf O O O Ta O O O O O O O Ta Gd O Gd Ta O O Gd O O Ta O O O O Gd", "tags": "110100111011100001001011010000100110001000000011011111000101111100111011111111111121212121222112112221222221222212122122121212212121112121111222111111111111111111111111", "positions_angstrom": [[8.308, 3.363, 16.634], [5.769, 7.582, 9.78], [6.332, 1.3, 5.434], [2.549, 5.111, 10.408], [5.314, 8.679, 8.642], [4.929, 1.329, 6.288], [3.444, 2.516, 10.907], [8.228, 4.578, 10.734], [10.515, 3.458, 12.331], [9.841, 3.925, 7.161], [8.179, 6.164, 11.003], [5.332, 10.24, 15.919], [9.635, 7.69, 13.675], [1.359, 10.039, 5.681], [8.41, 9.022, 7.628], [3.289, 8.158, 5.861], [5.456, 6.79, 6.657], [9.786, 4.302, 11.214], [3.045, 9.826, 7.874], [9.927, 9.384, 7.199], [4.54, 6.603, 10.225], [8.284, 3.799, 7.623], [1.731, 0.741, 10.174], [8.043, 1.716, 13.604], [10.483, 0.13, 6.326], [2.25, 7.584, 13.403], [7.74, 1.018, 6.208], [6.879, 6.454, 7.352], [4.402, 2.863, 6.368], [0.426, 1.409, 7.196], [9.695, 0.71, 9.654], [3.821, 6.833, 6.64], [3.861, 0.31, 5.598], [3.965, 4.372, 12.708], [6.919, 3.674, 15.878], [8.003, 7.577, 7.023], [0.567, 2.962, 7.587], [3.082, 6.84, 8.118], [0.397, 1.636, 10.166], [7.867, 2.301, 7.195], [8.279, 9.181, 9.22], [9.19, 0.723, 5.455], [6.716, 6.516, 8.971], [3.444, 5.372, 6.014], [4.472, 10.071, 8.647], [1.948, 3.514, 7.013], [7.564, 9.807, 13.568], [4.21, 0.04, 10.184], [2.856, 9.693, 6.244], [6.793, 0.382, 16.004], [7.169, 3.864, 11.729], [3.514, 5.808, 9.295], [6.222, 8.335, 11.099], [7.115, 0.65, 12.7], [8.104, 3.951, 9.215], [0.556, 2.949, 9.206], [3.469, 4.04, 6.963], [4.225, 0.49, 15.001], [7.447, 10.14, 6.99], [9.484, 9.263, 11.584], [3.001, 3.965, 11.443], [2.826, 0.404, 12.531], [10.386, 8.929, 12.914], [10.581, 10.119, 14.056], [3.98, 4.497, 8.468], [5.157, 0.792, 7.822], [1.28, 8.306, 12.321], [7.569, 0.444, 11.154], [3.118, 0.899, 10.997], [7.414, 4.981, 6.927], [8.742, 10.164, 10.397], [9.259, 4.736, 16.702], [7.731, 7.102, 20.193], [2.612, 8.136, 17.298], [7.935, 2.155, 20.048], [2.349, 8.746, 20.517], [7.453, 10.938, 19.114], [1.902, 4.666, 15.978], [9.793, 0.924, 19.79], [0.972, 6.005, 18.434], [8.134, 3.301, 18.314], [6.215, 5.885, 19.915], [2.597, 10.184, 24.226], [9.55, 8.601, 20.538], [2.595, 3.5, 22.701], [0.954, 2.133, 20.045], [6.095, 8.749, 22.706], [2.978, 9.603, 18.821], [4.345, 7.346, 22.22], [1.657, 3.805, 12.381], [9.597, 10.18, 24.231], [7.845, 9.868, 22.414], [2.595, 2.124, 24.173], [7.735, 8.33, 18.545], [9.57, 3.402, 20.521], [4.347, 0.835, 23.798], [0.878, 7.298, 20.118], [9.905, 4.571, 18.704], [2.596, 7.375, 24.176], [0.846, 9.868, 22.41], [0.848, 7.347, 22.219], [1.797, 6.068, 13.802], [0.845, 4.618, 22.408], [6.096, 3.501, 22.701], [7.847, 0.834, 23.799], [2.593, 4.933, 24.227], [7.844, 7.348, 22.22], [4.062, 6.166, 15.709], [4.344, 2.097, 22.217], [7.846, 6.084, 23.799], [0.848, 2.096, 22.215], [9.596, 3.5, 22.7], [2.322, 0.93, 19.319], [6.097, 4.929, 24.23], [4.605, 2.633, 18.236], [4.345, 6.084, 23.801], [7.847, 2.096, 22.216], [8.596, 0.428, 15.114], [0.846, 6.084, 23.798], [9.596, 7.371, 24.173], [9.278, 9.751, 18.834], [4.346, 4.618, 22.412], [4.464, 8.119, 19.058], [9.596, 8.75, 22.705], [2.64, 3.175, 20.64], [4.349, 9.87, 22.409], [9.596, 2.12, 24.169], [0.765, 3.268, 18.488], [2.597, 8.751, 22.703], [0.824, 8.988, 16.383], [0.847, 0.835, 23.797], [3.729, 5.632, 18.266], [4.295, 6.53, 20.158], [2.02, 2.246, 14.431], [6.095, 10.178, 24.235], [4.609, 10.608, 19.865], [9.596, 4.931, 24.228], [2.419, 6.142, 20.545], [6.023, 9.512, 18.97], [9.461, 9.767, 16.703], [4.225, 2.053, 20.012], [6.097, 2.118, 24.168], [7.846, 4.618, 22.411], [6.093, 7.37, 24.176], [4.978, 7.167, 14.462], [9.071, 2.057, 16.136], [9.501, 6.109, 19.966], [3.836, 7.492, 13.002], [5.526, 8.733, 15.278], [6.121, 2.852, 20.538], [6.5, 6.292, 13.93], [0.678, 8.983, 18.504], [2.447, 0.393, 14.443], [7.691, 7.603, 12.401], [1.84, 0.184, 16.256], [6.198, 3.309, 13.516], [2.624, 4.041, 14.3], [4.73, 10.02, 17.395], [6.343, 8.577, 20.693], [10.101, 5.787, 14.78], [10.178, 3.874, 13.838], [0.658, 7.049, 16.136], [2.326, 6.242, 17.111], [5.674, 1.324, 12.805], [4.27, 3.579, 15.022], [2.269, 8.726, 14.616], [0.058, 1.94, 11.752], [5.015, 4.189, 16.988]]}, "run_times": ["melt and quench of 2 cells with the learned potential PET-MAD, 64 runs (168 atoms): 2,312 to 5,656 s each on 4 vCPUs (AMD EPYC, Intel Xeon).", "r²SCAN relaxation in VASP, 128 runs (168 atoms): 1,260 to 5,704 s each on 16 vCPUs (AMD EPYC, Intel Xeon).", "HSE06 single point in VASP, 4 runs (168 atoms): 2,047 to 4,325 s each on 16 vCPUs (AMD EPYC)."]}